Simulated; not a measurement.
{"material": "amorphous SiO₂/largely crystalline HfO₂ with an oxide layer of 75% Mg and 25% La", "family": "dipole layers between amorphous silica and largely crystalline hafnia", "design": {"dopant": "La", "codopant": "Mg", "share": 75}, "added_cations_1e14_per_cm2": {"La": 1.81, "Mg": 5.44}, "method": "Learned potentials made this structure. NEP89 quenched the two films, and PET-MAD relaxed them, and then, with every mass set to 25 u, melted the middle of the stack at 5000 K, held it at 3200 K for 4.5 ps, cooled it to 1400 K in 9 ps and then to 100 K, and relaxed it. r²SCAN at 500 eV (PAW, Γ point, dipole correction) then relaxed it for up to 12 steps, towards 0.12 eV/Å. Atoms tagged 0 stayed where the potentials put them, and those tagged 2 moved as one body. The undoped stacks' and crystalline oxides' values were calculated beforehand in the DFT code, with the same PAW files. A threshold shift is the vacuum step of a blank, which is the same stack with a layer of HfO₂, less this stack's.", "check_against_measurements": "This method missed its check: for six elements, differences between mean shifts were 0.32 V off, where 0.25 was allowed and predicting no change gives 0.44. That supports a large change's direction, and not its size. The other quantities are unchecked.", "limits": "There is no silicon channel, gate metal or fixed charge, and the layer was put at the interface by hand. The potentials have no explicit long-range electrostatics. PET-MAD's energies favour large dipoles more than r²SCAN's do, so it probably exaggerates differences between layers. The slab's free faces can set its gap. The melt's height is fixed by an assumed volume for each oxide, which the added thickness mostly repeats.", "note": "This is one small glass. Its step scatters from glass to glass by 0.6 to 1.2 V, depending on the layer, so only the mean of many is a prediction. A state's shares are as the DFT code divides it among the atoms, and another division would give other shares.", "zero_of_the_shifts": "The blank only adds HfO₂ to HfO₂, which should shift nothing, yet its vacuum step lies 0.26 ± 0.05 V from that of the stack with no layer, for an unknown cause. So the zero of these shifts is unsure by about that much, and those from the blank were mostly more negative than the measured ones.", "threshold_shift_of_all_cells_V": {"mean": -0.414, "standard_error": 0.083, "cells": 127, "mean_from_the_stack_with_no_layer": -0.152}, "r2SCAN": {"vacuum_step_hafnia_less_silica_eV": -1.148, "slab_gap_eV": 4.367, "highest_filled_state_shares": {"Si": 0.0, "O": 0.95, "Hf": 0.04, "La": 0.0, "Mg": 0.01}, "lowest_empty_state_shares": {"Si": 0.0, "O": 0.39, "Hf": 0.61, "La": 0.0, "Mg": 0.0}, "threshold_shift_V": -0.693, "largest_force_left_eV_per_angstrom": 0.095, "dopants": {"La": {"effective_coordination_number": 5.41, "oxygen_bond_angstrom": 2.445, "share_of_its_oxygens_on_Si": 0.42, "share_of_its_oxygens_on_Hf": 0.58}, "Mg": {"effective_coordination_number": 3.97, "oxygen_bond_angstrom": 1.995, "share_of_its_oxygens_on_Si": 0.65, "share_of_its_oxygens_on_Hf": 0.45}}, "Si_O_Si_bridges": 41, "oxygens_on_one_Si": 14, "O_O_bonds": 0}, "structure_from_the_learned_potentials": {"cell_angstrom": [10.5, 10.5, 29.0], "elements": "Si O O O O Si Si O O O Si O Si O O Si Si O Si Si O O O O O O O Si O O Si O O O O O O O Si O Si Si O O Si O Si O O O O Si O O O O Si O O O Si O O Si O O Si O O Si Si Si O O O O Hf O O Hf Hf O O O O O Hf O O O O O Hf O O O Hf O O O O O O Hf O O Hf Hf Hf O O O O O Hf O O Hf Hf Hf O O Hf O O Hf O O O O Hf Hf O O Hf O Hf O Hf Hf O Hf Hf O O La La Mg O O Mg O Mg O O Mg O O O Mg Mg", "tags": "11111010010010001101010101001101001111001001101010010010000111100101101111211121121112111212112221221111212212122111111222222121212211222212222211111111111111111", "positions_angstrom": [[2.055, 5.672, 16.144], [7.063, 9.147, 12.6], [6.216, 6.352, 11.068], [7.544, 0.185, 10.409], [7.404, 1.97, 13.6], [1.683, 9.349, 6.207], [9.146, 6.857, 9.901], [3.358, 4.165, 8.803], [4.925, 0.256, 5.965], [8.354, 8.159, 10.412], [9.61, 0.079, 6.392], [5.833, 0.377, 8.432], [3.634, 1.742, 11.666], [0.012, 7.313, 9.084], [5.95, 8.423, 5.636], [5.747, 9.278, 8.702], [8.058, 1.734, 10.235], [2.785, 3.03, 12.209], [7.364, 8.308, 6.48], [6.409, 2.641, 12.563], [2.105, 6.207, 8.051], [0.495, 4.335, 12.696], [8.967, 1.576, 6.214], [0.744, 0.908, 12.745], [4.511, 8.769, 7.756], [5.409, 8.724, 10.162], [7.072, 8.589, 8.063], [4.584, 9.181, 6.162], [5.788, 4.075, 12.94], [6.536, 7.116, 14.042], [1.116, 0.447, 8.512], [2.684, 0.651, 14.631], [8.209, 4.13, 6.904], [3.106, 8.949, 5.484], [0.003, 6.831, 13.486], [2.883, 5.52, 12.902], [7.04, 2.693, 11.039], [4.578, 7.904, 12.405], [8.014, 2.541, 7.136], [8.266, 6.064, 8.804], [7.996, 9.424, 11.303], [0.682, 6.831, 7.679], [0.907, 7.991, 6.601], [1.514, 9.028, 13.418], [5.765, 8.455, 13.426], [1.533, 2.036, 8.497], [10.481, 0.537, 11.371], [8.243, 2.182, 8.708], [1.7, 4.965, 10.552], [2.145, 10.183, 7.519], [6.48, 2.259, 6.728], [2.04, 0.021, 13.286], [10.131, 0.107, 7.949], [10.202, 5.732, 7.023], [3.084, 0.281, 12.062], [7.892, 6.78, 6.31], [8.597, 5.654, 7.254], [3.987, 2.076, 7.537], [8.492, 9.428, 6.072], [9.425, 5.95, 11.217], [1.991, 4.461, 12.086], [3.711, 6.572, 10.093], [9.546, 1.767, 10.902], [5.31, 1.259, 7.169], [0.48, 10.253, 5.513], [3.689, 1.881, 10.075], [3.064, 2.584, 8.736], [0.938, 0.075, 10.12], [8.805, 0.2, 17.778], [2.675, 5.5, 9.37], [4.97, 7.286, 10.884], [9.881, 5.528, 12.748], [2.738, 5.514, 17.638], [5.584, 4.793, 18.095], [1.979, 9.275, 21.702], [7.938, 8.357, 16.136], [7.349, 9.11, 17.969], [5.338, 5.197, 15.63], [8.978, 9.275, 21.7], [6.788, 6.522, 16.041], [2.156, 6.511, 19.356], [3.729, 8.949, 23.515], [3.852, 7.745, 19.164], [2.479, 7.08, 15.481], [0.254, 0.439, 19.643], [1.975, 1.303, 21.5], [10.316, 3.619, 16.899], [8.168, 5.96, 17.555], [3.736, 5.332, 19.973], [5.478, 4.024, 21.701], [9.334, 3.201, 18.713], [8.979, 4.027, 21.704], [5.402, 6.488, 19.332], [9.319, 8.382, 18.682], [3.728, 1.256, 23.455], [0.227, 6.508, 23.465], [3.73, 10.388, 21.984], [1.38, 2.6, 17.699], [7.228, 6.507, 23.46], [1.979, 4.027, 21.699], [0.227, 5.738, 19.744], [7.237, 10.496, 19.876], [7.038, 7.756, 19.483], [5.397, 1.005, 19.29], [0.231, 3.697, 23.514], [1.465, 8.031, 18.186], [5.478, 7.803, 23.091], [0.227, 10.39, 21.985], [7.458, 4.04, 18.125], [7.227, 3.698, 23.516], [6.918, 2.335, 19.008], [0.227, 8.951, 23.514], [8.976, 1.304, 21.504], [3.662, 0.145, 19.896], [4.19, 3.813, 16.923], [10.4, 2.436, 15.371], [0.472, 5.395, 16.304], [8.77, 1.358, 19.375], [8.872, 6.61, 19.398], [8.978, 7.804, 23.091], [8.979, 6.555, 21.506], [3.73, 6.507, 23.463], [5.478, 2.552, 23.09], [5.476, 1.302, 21.504], [0.228, 1.257, 23.457], [2.207, 1.434, 19.171], [7.226, 8.948, 23.515], [8.255, 3.683, 16.326], [5.476, 6.55, 21.507], [0.246, 9.88, 15.97], [8.978, 2.552, 23.09], [1.977, 7.804, 23.094], [3.987, 2.386, 18.586], [7.363, 5.212, 19.899], [0.229, 5.142, 21.991], [5.479, 9.274, 21.698], [3.729, 5.141, 21.989], [7.229, 1.256, 23.461], [0.23, 9.599, 17.935], [7.229, 5.139, 21.989], [1.977, 6.555, 21.51], [1.978, 2.552, 23.086], [7.23, 10.39, 21.987], [3.728, 3.698, 23.514], [9.462, 9.848, 11.948], [3.608, 8.762, 17.059], [9.6, 8.849, 14.381], [2.076, 7.206, 13.558], [5.619, 10.218, 17.78], [5.705, 7.512, 17.322], [4.726, 0.901, 14.552], [5.042, 1.672, 12.518], [4.26, 4.559, 14.076], [4.763, 2.446, 15.724], [8.579, 4.904, 13.479], [6.913, 5.616, 12.65], [2.108, 0.125, 17.664], [2.783, 4.363, 15.463], [5.154, 9.453, 14.517], [1.334, 1.187, 15.963], [8.701, 3.069, 14.482]]}, "structure_after_r2SCAN": {"cell_angstrom": [10.5, 10.5, 29.0], "elements": "Si O O O O Si Si O O O Si O Si O O Si Si O Si Si O O O O O O O Si O O Si O O O O O O O Si O Si Si O O Si O Si O O O O Si O O O O Si O O O Si O O Si O O Si O O Si Si Si O O O O Hf O O Hf Hf O O O O O Hf O O O O O Hf O O O Hf O O O O O O Hf O O Hf Hf Hf O O O O O Hf O O Hf Hf Hf O O Hf O O Hf O O O O Hf Hf O O Hf O Hf O Hf Hf O Hf Hf O O La La Mg O O Mg O Mg O O Mg O O O Mg Mg", "tags": "11111010010010001101010101001101001111001001101010010010000111100101101111211121121112111212112221221111212212122111111222222121212211222212222211111111111111111", "positions_angstrom": [[2.2, 5.618, 15.968], [7.064, 9.151, 12.555], [6.218, 6.332, 10.974], [7.58, 0.178, 10.386], [7.452, 1.963, 13.535], [1.683, 9.349, 6.207], [9.153, 6.846, 9.896], [3.358, 4.165, 8.803], [4.925, 0.256, 5.965], [8.377, 8.146, 10.424], [9.61, 0.079, 6.392], [5.833, 0.377, 8.432], [3.682, 1.714, 11.618], [0.012, 7.313, 9.084], [5.95, 8.423, 5.636], [5.747, 9.278, 8.702], [8.097, 1.725, 10.226], [2.794, 2.974, 12.15], [7.364, 8.308, 6.48], [6.444, 2.633, 12.513], [2.105, 6.207, 8.051], [0.511, 4.259, 12.651], [8.967, 1.576, 6.214], [0.825, 0.89, 12.704], [4.511, 8.769, 7.756], [5.403, 8.727, 10.158], [7.072, 8.589, 8.063], [4.584, 9.181, 6.162], [5.846, 4.08, 12.842], [6.614, 7.052, 13.925], [1.116, 0.447, 8.512], [2.815, 0.606, 14.513], [8.209, 4.13, 6.904], [3.106, 8.949, 5.484], [0.135, 6.786, 13.363], [2.924, 5.473, 12.782], [7.075, 2.698, 10.997], [4.602, 7.853, 12.39], [8.014, 2.541, 7.136], [8.266, 6.064, 8.804], [8.028, 9.428, 11.291], [0.682, 6.831, 7.679], [0.907, 7.991, 6.601], [1.603, 8.997, 13.287], [5.823, 8.394, 13.383], [1.533, 2.036, 8.497], [10.518, 0.53, 11.358], [8.243, 2.182, 8.708], [1.673, 4.935, 10.511], [2.145, 10.183, 7.519], [6.48, 2.259, 6.728], [2.132, -0.014, 13.189], [10.131, 0.107, 7.949], [10.202, 5.732, 7.023], [3.152, 0.232, 11.948], [7.892, 6.78, 6.31], [8.597, 5.654, 7.254], [3.987, 2.076, 7.537], [8.492, 9.428, 6.072], [9.402, 5.9, 11.192], [2.001, 4.4, 12.03], [3.688, 6.581, 10.09], [9.586, 1.764, 10.892], [5.31, 1.259, 7.169], [0.48, 10.253, 5.513], [3.742, 1.877, 10.035], [3.064, 2.584, 8.736], [0.959, 0.05, 10.107], [8.964, 0.13, 17.595], [2.675, 5.5, 9.37], [4.974, 7.273, 10.847], [9.938, 5.49, 12.704], [2.889, 5.479, 17.459], [5.76, 4.734, 17.917], [2.145, 9.223, 21.518], [8.084, 8.255, 15.96], [7.513, 9.029, 17.799], [5.437, 5.142, 15.484], [9.143, 9.223, 21.517], [6.952, 6.385, 15.895], [2.327, 6.466, 19.178], [3.895, 8.897, 23.331], [4.025, 7.692, 18.99], [2.662, 7.01, 15.296], [0.416, 0.371, 19.475], [2.141, 1.25, 21.317], [10.463, 3.595, 16.765], [8.356, 5.892, 17.409], [3.902, 5.277, 19.783], [5.644, 3.971, 21.517], [9.494, 3.119, 18.56], [9.145, 3.975, 21.52], [5.572, 6.432, 19.151], [9.49, 8.312, 18.477], [3.894, 1.204, 23.271], [0.393, 6.456, 23.282], [3.896, 10.336, 21.8], [1.556, 2.6, 17.553], [7.394, 6.455, 23.276], [2.145, 3.975, 21.515], [0.402, 5.672, 19.564], [7.398, 10.419, 19.695], [7.219, 7.698, 19.324], [5.557, 0.934, 19.11], [0.397, 3.645, 23.33], [1.641, 7.983, 18.003], [5.644, 7.75, 22.907], [0.393, 10.338, 21.801], [7.614, 3.963, 18.01], [7.393, 3.645, 23.332], [7.081, 2.246, 18.834], [0.393, 8.898, 23.33], [9.142, 1.251, 21.32], [3.82, 0.086, 19.715], [4.316, 3.761, 16.79], [10.515, 2.393, 15.264], [0.615, 5.368, 16.13], [8.93, 1.273, 19.194], [9.052, 6.557, 19.218], [9.143, 7.751, 22.908], [9.145, 6.502, 21.323], [3.896, 6.455, 23.279], [5.644, 2.499, 22.906], [5.642, 1.25, 21.32], [0.394, 1.205, 23.273], [2.381, 1.397, 19.015], [7.392, 8.896, 23.331], [8.378, 3.67, 16.197], [5.642, 6.498, 21.323], [0.414, 9.852, 15.828], [9.144, 2.5, 22.906], [2.143, 7.752, 22.911], [4.15, 2.34, 18.46], [7.524, 5.161, 19.729], [0.394, 5.09, 21.808], [5.645, 9.221, 21.515], [3.895, 5.088, 21.806], [7.395, 1.204, 23.278], [0.412, 9.548, 17.782], [7.395, 5.087, 21.805], [2.143, 6.502, 21.326], [2.144, 2.5, 22.903], [7.395, 10.338, 21.804], [3.894, 3.646, 23.331], [9.492, 9.854, 11.932], [3.786, 8.717, 16.879], [9.735, 8.784, 14.301], [2.22, 7.202, 13.388], [5.782, 10.148, 17.601], [5.894, 7.424, 17.167], [4.855, 0.839, 14.485], [5.083, 1.661, 12.476], [4.332, 4.62, 13.937], [4.906, 2.343, 15.682], [8.634, 4.917, 13.472], [7.007, 5.585, 12.505], [2.273, 0.103, 17.503], [2.9, 4.279, 15.31], [5.221, 9.369, 14.502], [1.484, 1.175, 15.842], [8.797, 3.033, 14.387]]}, "run_times": ["melt and quench of 2 cells with the learned potential PET-MAD, 64 runs (161 atoms): 1,964 to 5,217 s each on 4 vCPUs (AMD EPYC, Intel Xeon).", "r²SCAN relaxation, 127 runs (161 atoms): 102 to 968 s each on 16 vCPUs (AMD EPYC, Intel Xeon).", "HSE06 single point, 4 runs (161 atoms): 380 to 702 s each on 16 vCPUs (AMD EPYC, Intel Xeon)."]}